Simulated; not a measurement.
{"formula": "EuGa2Se2S2", "space_group": "Cccm", "property": "Mössbauer parameters", "of": {"nucleus": "151Eu"}, "method": {"name": "r²SCAN+rVV10", "program": "dft", "known_error": "In our tests its isomer shifts missed 26 measured ones by 1.3 mm/s on average, of a range of 14."}, "notes": ["The parameters are for atoms at rest. Velocities are for the γ ray of 21.54 keV. The coupling is eQVzz, for the ground level's tabulated quadrupole moment Q of +903 mb (Stone, IAEA, INDC(NDS)-0833, 2021).", "The isomer shift is against EuF₃, from the density at the nucleus by a straight line that is fitted to the measured shifts of 26 sites. It spreads the shifts of Eu(II) about half as widely again as they are measured. For Eu(III) it has held only in oxides and a fluoride. Beside Cl and Br, r²SCAN left that ion partly divalent, and its shift 4 mm/s too low. We haven't compared this nucleus's calculated couplings with measured ones.", "Spin–orbit coupling is left out, which can move the gradients at and beside Eu. In our tests it moved some heavy elements' by next to nothing, and Bi's in Bi₂Se₃ by over half.", "The gradients are those of the magnetic state, whose order, uneven filling of the orbitals or slight distortion can give a site a gradient or an asymmetry that the structure's symmetry forbids.", "The remaining notes are on the crystal's structure and ground state.", "r²SCAN can make the volume of a compound of divalent Eu 5% too small.", "r²SCAN puts europium's filled 4f states too high, so the real gap may be much wider than r²SCAN's.", "r²SCAN+rVV10 can choose the wrong magnetic order, or give one to a crystal that really has none."], "caution": "The crystal's structure or ground state is in some doubt; see the notes after the results.", "values": {"sites": {"Eu": {"isomer_shift_mm_per_s": -13.4, "quadrupole_coupling_mm_per_s": 7.41, "Vzz_1e21_V_per_m2": 5.9, "asymmetry": 0.1, "Vzz_axis": "along a"}}}, "structure": {"cell": {"a": 6.154, "b": 10.471, "c": 10.572}, "sites": [["Eu", "4a", 0, 0, 0.25], ["Ga", "8l", 0.0061, 0.2648, 0], ["Se", "8k", 0.25, 0.25, 0.3274], ["S", "8l", 0.2276, 0.0846, 0]], "relaxed_in": "r²SCAN+rVV10", "starting_structure": "a calculated one, made by putting other elements into a structure from the Materials Project or the Crystallography Open Database and relaxing it with the learned potential PET-OMat"}, "ground_state": {"method": "r²SCAN+rVV10", "program": "dft", "energy_above_hull_meV_per_atom": 17, "magnetic_order": "antiferromagnetic", "kind_of_order_is_decided_in_this_method": false}, "notes_on_the_results": {"notes": ["No hyperfine field is given, since in our tests at Eu and Gd its contact part was 3 to 8 times the whole measured field.", "The remaining notes are on the crystal's structure and ground state.", "The magnetic order is undecided, since the lowest states are too close to rank with confidence.", "The gap depends on the order: in r²SCAN+rVV10 and on the same k-points, another state, with a net moment of 7.0 μB per formula unit, has a gap that is 0.07 eV narrower."]}, "run_times": {"this_property": ["r²SCAN+rVV10 single point with electric field gradients (28 atoms, 54 k-points, spin-polarised): 74 s on 16 vCPUs (Intel Xeon)."]}}